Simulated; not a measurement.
{"formula": "InAlAs2", "space_group": "R3m", "property": "surface energy and band edges", "of": {"face": "(0 1 -1 2)", "terminations": ["half a plane of InAl, with 2 As at 0.84 Å beneath it as cut", "half a plane of InAl, with 2 As at 2.54 Å beneath it as cut"]}, "method": {"name": "r²SCAN+rVV10 on a slab", "program": "dft"}, "notes": ["The cut leaves half of one plane on each side, and a face that ends in a whole plane can have very different values.", "The cut breaks 6.7 Al–As (2.44 to 2.51 Å) and 6.7 In–As (2.59 to 2.63 Å) bonds per nm², for the two new faces together.", "The slab's two sides differ, so its energy and stress are their means, and any pair of numbers is in the order of the terminations.", "The slab is bare and stoichiometric. A learned potential (PET-OMat) chose its cut."], "caution": "Some of these results are doubtful; see the notes after them.", "values": {"mean_surface_energy_J_per_m2": null, "ionisation_energy_eV": null, "electron_affinity_eV": null}, "structure": {"cell": {"a": 4.149, "c": 20.368}, "sites": [["In", "3a", 0, 0, 0], ["Al", "3a", 0, 0, 0.4989], ["As", "3a", 0, 0, 0.1293], ["As", "3a", 0, 0, 0.6186]], "relaxed_in": "r²SCAN+rVV10", "starting_structure": "a guess, made by putting other elements into another crystal's structure, and relaxing or resizing it with learned potentials", "slab": {"atoms": 56, "thickness_A": 23.7, "surface_cell": {"a": 7.2, "b": 8.3, "gamma": 90.0}}}, "ground_state": {"method": "r²SCAN+rVV10", "program": "dft", "energy_above_hull_meV_per_atom": 25, "magnetic_order": "none"}, "notes_on_the_results": {"notes": ["As cut, the slab has an electric field inside, from a polar cut or from charge that passes between its sides, and it wasn't relaxed. Another termination of this face needn't have one. Such a field tilts a slab's levels, and makes its energy depend on its thickness. So its figures are unreliable, and none is given as a value.", "The remaining notes are on the crystal's structure and ground state.", "The crystal lies 25 meV per atom above another structure of this formula, one from Alexandria in space group I-42d.", "At its size, the gap in r²SCAN+rVV10 is typically 20 to 40% too narrow, by our tests, and can be under half the real one."], "on_the_method": {"known_error": "None applies, since it gives no value."}}, "run_times": {"this_property": ["The learned potential PET-OMat, first guess at the structure, which DFT may not use (4 atoms): 11 s on 4 vCPUs (Intel Xeon).", "The learned potential PET-OMat, screening and relaxations of candidate slabs, 5 runs (at most 128 atoms): from 31 s (1 face) to 2.7 min (12 faces) on 16 vCPUs (AMD EPYC), summing to 5.5 min.", "r²SCAN+rVV10 relaxation in a fixed cell, 4 runs (cell with vacuum): from 29 s (28 atoms, 9 k-points, 4 steps) to 73 s (40 atoms, 12 k-points, 6 steps) on 16 vCPUs (AMD EPYC), summing to 3.0 min.", "r²SCAN+rVV10 single point, 19 runs: from 18 s (24 atoms, 15 k-points, cell with vacuum) to 3.5 min (56 atoms, 56 k-points, cell with vacuum) on 16 vCPUs, summing to 20 min.", "r²SCAN+rVV10 single point, 9 runs: from 8 s (4 atoms, 108 k-points) to 86 s (4 atoms, 2,240 k-points) on 4 vCPUs (AMD EPYC), summing to 3.5 min.", "r²SCAN+rVV10 single point with band energies, 2 runs (40 atoms, cell with vacuum): 51 s (9 k-points, bands at 20 k-points) and 79 s (21 k-points, bands at 21 k-points) on 16 vCPUs (AMD EPYC).", "r²SCAN+rVV10 single point with band energies, 2 runs (4 atoms, bands at 1 k-point): 6 s (64 k-points) and 7 s (196 k-points) on 4 vCPUs (AMD EPYC).", "HSE06 single point with band energies (4 atoms, 196 k-points, bands at 1 k-point): 18 s on 16 vCPUs (AMD EPYC).", "HSE06 single point, 2 runs (28 atoms, cell with vacuum): 4.6 min (4 k-points) and 9.3 min (8 k-points) on 16 vCPUs (AMD EPYC).", "Together these used 12 vCPU-hours.", "These runs were for 7 cuts of its faces together."]}}